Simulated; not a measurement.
{"formula": "Sr3Zn2In", "space_group": "Cmmm", "property": "electric field gradients and quadrupole couplings", "method": {"name": "r²SCAN", "program": "dft", "known_error": "In our tests on 74 crystals, 83 quadrupole couplings of various elements lay typically 10% from the measured ones, and within 25% four times in five, though small ones can be far off."}, "notes": ["The gradients are for atoms at rest. Vzz is the tensor's principal value of largest size. A coupling is the size of eQVzz/h, for the isotope's tabulated quadrupole moment Q (Stone, IAEA, INDC(NDS)-0833, 2021). A site's number counts its element's sites in the structure's order.", "Spin–orbit coupling is left out, which can move the gradients at and beside In. In our tests it moved some heavy elements' by next to nothing, and Bi's in Bi₂Se₃ by over half."], "caution": "Some of these results are doubtful; see the notes after them.", "structure": {"cell": {"a": 5.571, "b": 16.695, "c": 3.979}, "sites": [["Sr", "2a", 0, 0, 0], ["Sr", "4i", 0, 0.329, 0], ["Zn", "4j", 0, 0.1623, 0.5], ["In", "2c", 0.5, 0, 0.5]], "relaxed_in": "r²SCAN", "starting_structure": "a guess, made by putting other elements into a known structure and scaling its cell"}, "values": {"sites": {"Sr1": {"Vzz_1e21_V_per_m2": 2.18, "asymmetry": 0.24, "isotope": "87Sr", "quadrupole_coupling_size_MHz": 16.1, "highest_NQR_line_MHz": 2.67}, "Sr2": {"Vzz_1e21_V_per_m2": 1.06, "asymmetry": 0.78, "isotope": "87Sr", "quadrupole_coupling_size_MHz": 7.79, "highest_NQR_line_MHz": 1.23}, "Zn": {"Vzz_1e21_V_per_m2": -0.98, "asymmetry": 0.4, "isotope": "67Zn", "quadrupole_coupling_size_MHz": 2.9, "highest_NQR_line_MHz": 0.844}, "In": {"Vzz_1e21_V_per_m2": 3.77, "asymmetry": 0.02, "Vzz_axis": "along c", "isotope": "115In", "quadrupole_coupling_size_MHz": 70.5, "highest_NQR_line_MHz": 11.7}}}, "ground_state": {"method": "r²SCAN", "program": "dft", "energy_above_hull_meV_per_atom": 48, "magnetic_order": "none"}, "notes_on_the_results": {"notes": ["By Löwdin's projections, In's p orbital along the axis of Vzz holds 0.69 electrons, and the two across it 0.87 each on average. These counts move charge from anions to cations, so they compare only between sites with like neighbours, and to about 0.03 electron. In our tests an imbalance of under 0.2 electron followed the gradient poorly.", "At Sr1, Sr2 and Zn, a coarser mesh of k-points may change the gradient by up to a quarter, or by 0.04 × 10²¹ V/m² where it is small."]}, "run_times": {"this_property": ["r²SCAN single point with electric field gradients, 2 runs (6 atoms): 8 s (1,080 k-points) and 11 s (2,176 k-points) on 16 vCPUs (AMD EPYC).", "r²SCAN single point (6 atoms, 486 k-points): 23 s on 4 vCPUs (Intel Xeon).", "Together these used 6.6 vCPU-minutes."]}}